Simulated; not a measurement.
{"formula": "Bi2S3", "space_group": "Pnma", "property": "the optical frequencies, with the atoms that move in each", "method": {"name": "lattice dynamics at Γ, starting from the crystal as relaxed in vdW-DF3-opt2", "program": "VASP 6.6.1", "run_in": "vdW-DF3-opt2", "as_run": ["VASP calculated the vibrations at Γ from displacements in vdW-DF3-opt2, for the relaxed crystal."], "in_general": "The harmonic frequencies at the zone centre of the primitive cell are calculated in the ground state's own method and magnetic order, for a metal or an insulator. They leave out the longitudinal shift, anharmonicity and the rest of the zone, so they can't show that a crystal is stable. Against 15 or more crystals' measurements, r²SCAN's and HSE06's highest frequency was typically 2 or 3% off, more if soft. Our DFT code gives the force constants, or VASP the forces on displaced atoms, from which our own scripts take them. The scripts impose the crystal's symmetry and the acoustic sum rule, and find the modes."}, "notes": ["VASP calculated the vibrations at Γ from displacements in vdW-DF3-opt2, for the relaxed crystal."], "structure": {"cell": {"a": 11.253, "b": 4, "c": 11.042}, "sites": [["Bi", "4c", 0.007, 0.25, 0.1744], ["Bi", "4c", 0.3354, 0.25, 0.9674], ["S", "4c", 0.0503, 0.25, 0.6296], ["S", "4c", 0.2172, 0.25, 0.3046], ["S", "4c", 0.3776, 0.25, 0.5574]], "relaxed_in": "vdW-DF3-opt2", "starting_structure": "a measured one from the Crystallography Open Database"}, "values": {"lowest_optical_vibration_at_Γ_in_cm⁻¹": 22, "highest_vibration_at_Γ_without_the_longitudinal_shift_in_cm⁻¹": 286}, "notes_on_the_results": {"notes": ["Optical vibrations at Γ in cm⁻¹, each with the element that has the largest share of its kinetic energy: 22 (86% Bi), 28 (92% Bi), 33 (93% Bi), 34 (97% Bi), 38 (97% Bi), 40 (96% Bi), 44 (92% Bi), 47 (95% Bi), 48 (94% Bi), 52 (95% Bi), 53 (96% Bi), 54 (94% Bi), 60 (81% Bi), 61 (88% Bi), 70 (92% Bi), 78 (85% Bi), 81 (83% Bi), 84 (90% Bi), 86 (92% Bi), 97 (93% Bi), 104 (90% Bi), 109 (81% S), 116 (75% S), 124 (86% S), 136 (89% S), 166 (98% S), 176 (98% S), 178 (97% S), 178 (80% S), 180 (94% S), 182 (90% S), 187 (94% S), 188 (96% S), 192 (96% S), 195 (95% S), 197 (96% S), 199 (95% S), 207 (90% S), 208 (99% S), 208 (96% S), 208 (99% S), 209 (97% S), 219 (99% S), 221 (99% S), 228 (97% S), 231 (96% S), 234 (94% S), 234 (93% S), 246 (97% S), 249 (96% S), 256 (92% S), 257 (95% S), 264 (89% S), 266 (96% S), 271 (94% S), 273 (94% S), 286 (92% S). In a polar crystal these are the transverse frequencies.", "Each element's frequency in cm⁻¹, if one of its atoms moved in every primitive cell, all in step, with the other atoms held, as a root mean square over sites and directions: Bi 83 and S 207. The root mean square of all the frequencies at Γ, with the three acoustic ones as zero, is 169 cm⁻¹."]}, "run_times": {"this_calculation": ["VASP, vdW-DF3-opt2 forces in one displaced cell for Γ phonons, 40 runs (20 atoms): from 5.6 min (60 k-points) to 32 min (192 k-points) on 16 vCPUs, summing to 8.1 h."]}}